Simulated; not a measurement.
{"formula": "Sr3(AsO4)2", "space_group": "R-3m", "property": "band gap under pressure", "method": {"name": "r²SCAN, from cells of slightly less and more volume with the shape and atoms relaxed, at 0 K", "program": "dft", "known_error": "In our tests of r²SCAN on nine mostly stiff crystals without moments, the gap's dE/d ln V was on average 1.0 eV from the measured one and its dE/dP 7 meV per GPa, though a soft crystal's error per GPa can be many times that."}, "notes": ["The remaining notes are on the crystal's structure and ground state.", "The gap in r²SCAN is typically 20 to 30% too narrow, by our tests."], "caution": "The crystal's structure or ground state is in some doubt; see the notes after the results.", "values": {"gap_slope_with_pressure_meV_per_GPa": 65.3, "gap_slope_with_log_volume_eV": -5.91, "least_direct_gap_slope_with_log_volume_eV": -4.88, "hydrostatic_bulk_modulus_GPa": 90.5}, "structure": {"cell": {"a": 5.588, "c": 20.064}, "sites": [["Sr", "3a", 0, 0, 0], ["Sr", "6c", 0, 0, 0.2033], ["As", "6c", 0, 0, 0.4062], ["O", "6c", 0, 0, 0.3226], ["O", "18h", 0.1649, 0.8351, 0.5656]], "relaxed_in": "r²SCAN", "starting_structure": "a calculated one from the Materials Project"}, "ground_state": {"method": "r²SCAN", "program": "dft", "energy_above_hull_meV_per_atom": 0, "band_gap_eV": 5.03, "magnetic_order": "none"}, "notes_on_the_results": {"notes": ["With 2% less and more volume (steps of 0.02 in ln V), and the shape and atoms relaxed, the pressure changes by +1.90 and −1.72 GPa, which is a bulk modulus of 90.5 GPa. Each 1% of volume changes a by 0.40% and c by 0.21%.", "The r²SCAN gap changes by +119 meV when squeezed and by −117 meV when stretched, so dE/d ln V is −5.91 eV and dE/dP is 65.3 meV per GPa.", "The least direct gap changes by +98 meV when squeezed and by −97 meV when stretched, so its dE/d ln V is −4.88 eV and its dE/dP is 53.9 meV per GPa.", "The remaining notes are on the crystal's structure and ground state.", "Learned potentials relaxed some other structures of this formula and put them higher, and DFT didn't calculate them, so one may still be lower."]}, "run_times": {"this_property": ["r²SCAN relaxation in a fixed cell, 5 runs (13 atoms, 245 k-points): from 8 s (3 steps) to 15 s (6 steps) on 16 vCPUs (AMD EPYC), summing to 58 s.", "r²SCAN single point with band energies, 3 runs (13 atoms, 4×4×4 k-mesh): from 9 s (bands at 21 k-points) to 11 s (bands at 27 k-points) on 4 vCPUs (AMD EPYC), summing to 31 s.", "Together these used 18 vCPU-minutes."]}}